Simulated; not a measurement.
{"material": "amorphous Be₀.₉Si₀.₁O₁.₁ on monolayer WS₂", "family": "amorphous insulators on monolayer channels", "design": {"channel": "WS2", "host": "Be", "guest": "Si", "share": 0.1, "nitrogen": 0}, "what": "one periodic stack of amorphous Be₀.₉Si₀.₁O₁.₁ and monolayer WS₂, with two interfaces", "formula": "Be68W12H8O88S24Si8", "method": "A stack is periodic, with one perfect trigonal prismatic sheet of 12 formula units between the two faces of a film of the insulator. The film was melted and quenched alone by the learned potential PET-MAD, with every mass set to 25 u, and four hydrogens on each face, which extra anions balance (two H₂O in an oxide). Restraints kept it within 21 Å, the anions apart, and each hydrogen on an anion near its face. That potential, with D3's dispersion, laid the sheet on the film and set the stack's height. Then r²SCAN+rVV10 relaxed its atoms for up to about eight steps at Γ, and r²SCAN at one other k-point lined up the sheet and the film's middle by the potentials at their atoms. The insulator's edges are medians over 6 cells of the glass alone, which PET-MAD quenched and r²SCAN relaxed. They are from PBE0 with 1/ε∞ of exact exchange, in one snapshot of PET-MAD's zero-point and 300 K vibrations. The sheet is cut from the 2H crystal, as r²SCAN+rVV10 relaxes that. Its edges are the free sheet's in HSE06, each moved as spin–orbit coupling moves r²SCAN's. The code is our DFT code, but for the crystal, the spin–orbit shifts and the glass's ε∞, which are VASP's.", "check_against_measurements": {"summary": "This method failed its check, against 20 barriers for holes by photoemission on MoS₂ and WS₂ of one or more layers. A change of insulator was 1.31 eV off (root mean square), where 0.5 was allowed and predicting no change gives 1.28. The values were 1.0 eV off, and the worst, one each of TiO₂ and ZnO, 2.5 eV. Three changes of channel on silica were 0.95 eV off, against 0.57. Six conduction edges by internal photoemission were from 0.4 eV too low to 1.4 eV too high. These figures are from before hydrogen was tethered to the anions in the melt. The channel's gap, which the barrier for electrons subtracts, is unchecked, as are the density, the permittivity and the bonds.", "properties": {}}, "caveats": ["The barriers rest on the dipoles of the film's faces, which the potential and the assumed amount of hydrogen set, and the standard errors leave that out. The potential feels no long-range field, and nothing keeps a film unpolarised. So a stack's barriers are for the film's middle, between faces whose own can differ by 2 eV. An insulator that is grown on a sheet may meet it quite differently, and its screening of the sheet's gap isn't included.", "A stack has a gap if r²SCAN gives it over 0.3 eV at its one k-point. The others are averaged in, and the mean is unsound if they are the majority.", "By our own rule, a cell is partly crystallised if its cations' strongest Bragg peak is over half a perfect crystal's. Glassy ones have 0.15 to 0.4 of it, and some lie between.", "The hybrid's gaps of these glasses can miss those of real films by about 2 eV either way. Silica's is 9.9 eV against a measured 8.9 (Afanas'ev and Stesmans, 2000).", "The quick quench leaves defects in some films, such as molecules of water, or silicon with under four anions."], "this_stack": {"electron_barrier_ev": 3.393, "hole_barrier_ev": 3.001, "r2scan_gap_at_one_k_point_ev": 2.452}, "mean_of_all_stacks": {"electron_barrier_ev": 3.267, "hole_barrier_ev": 3.126, "percent_with_a_gap": 100.0}, "partly_crystallised": false, "strongest_bragg_peak_of_the_cations": 0.201, "closest_pair_across_without_hydrogen": {"atoms": "S–O", "angstrom": 2.93}, "hydrogens_on_no_anion": 0, "oxygens_with_two_or_more_hydrogens": 1, "silicons_with_under_four_anions": 0, "quench_ps": 15.0, "structure_from_learned_potential": {"lattice_angstrom": [[10.97, 0.0, 0.0], [-5.485, 9.5, 0.0], [0.0, 0.0, 25.201]], "sites_fractional": [["W", 0.1685, 0.6682, 0.0707], ["S", 0.8373, 0.3366, 0.0094], ["S", 0.8363, 0.3358, 0.1335], ["W", 0.3363, 0.0024, 0.0699], ["S", 0.0023, 0.669, 0.0092], ["S", 0.0035, 0.6698, 0.133], ["W", 0.1702, 0.1696, 0.0705], ["S", 0.836, 0.8355, 0.0094], ["S", 0.8375, 0.8368, 0.1336], ["W", 0.3369, 0.5028, 0.0717], ["S", 0.0021, 0.1695, 0.0094], ["S", 0.0036, 0.1688, 0.133], ["W", 0.5031, 0.8356, 0.0709], ["S", 0.17, 0.5014, 0.0103], ["S", 0.1695, 0.5033, 0.1335], ["W", 0.503, 0.3365, 0.071], ["S", 0.1689, 0.0018, 0.0084], ["S", 0.1716, 0.004, 0.1317], ["W", 0.6696, 0.67, 0.0719], ["S", 0.3368, 0.3372, 0.0091], ["S", 0.3359, 0.3355, 0.1331], ["W", 0.8353, 0.0018, 0.0714], ["S", 0.5029, 0.6685, 0.0094], ["S", 0.5025, 0.6701, 0.1338], ["W", 0.6703, 0.169, 0.071], ["S", 0.3356, 0.8343, 0.0084], ["S", 0.3344, 0.8345, 0.1316], ["W", 0.8367, 0.5024, 0.0713], ["S", 0.5041, 0.1702, 0.0087], ["S", 0.5027, 0.1693, 0.1318], ["W", 0.003, 0.8361, 0.0711], ["S", 0.6706, 0.5037, 0.0096], ["S", 0.6701, 0.5028, 0.1333], ["W", 0.0026, 0.3356, 0.0716], ["S", 0.6699, 0.0024, 0.0089], ["S", 0.6683, 0.0022, 0.1331], ["O", 0.6335, 0.1753, 0.794], ["Be", 0.0408, 0.0346, 0.7758], ["Be", 0.5841, 0.3966, 0.5788], ["Be", 0.1938, 0.5515, 0.6603], ["O", 0.3556, 0.3042, 0.49], ["Be", 0.9733, 0.231, 0.5315], ["O", 0.4253, 0.2553, 0.6121], ["O", 0.9135, 0.2805, 0.7418], ["Be", 0.6471, 0.952, 0.2956], ["Be", 0.4894, 0.4097, 0.762], ["O", 0.0416, 0.9551, 0.7252], ["O", 0.9051, 0.3122, 0.56], ["Be", 0.8748, 0.2147, 0.262], ["Be", 0.3689, 0.7647, 0.3987], ["O", 0.5862, 0.3908, 0.8042], ["Be", 0.075, 0.0792, 0.3563], ["O", 0.6798, 0.7873, 0.5567], ["O", 0.0726, 0.4039, 0.8232], ["Be", 0.6041, 0.1423, 0.7354], ["Si", 0.9906, 0.8369, 0.2861], ["Be", 0.7908, 0.1571, 0.5894], ["Be", 0.8898, 0.5933, 0.8174], ["O", 0.6231, 0.0668, 0.5919], ["Be", 0.1442, 0.9948, 0.4393], ["O", 0.0297, 0.767, 0.6601], ["Be", 0.7355, 0.3729, 0.2982], ["Be", 0.3454, 0.5259, 0.3937], ["Be", 0.0834, 0.638, 0.5216], ["Be", 0.319, 0.0619, 0.3654], ["O", 0.762, 0.1311, 0.39], ["Be", 0.4546, 0.457, 0.5109], ["O", 0.8086, 0.2261, 0.6474], ["O", 0.5462, 0.6028, 0.3024], ["O", 0.4854, 0.8179, 0.2836], ["Be", 0.8851, 0.923, 0.6952], ["O", 0.4293, 0.3278, 0.7124], ["O", 0.4561, 0.9195, 0.4195], ["Si", 0.2579, 0.1327, 0.6193], ["O", 0.889, 0.0857, 0.5774], ["Be", 0.1408, 0.3444, 0.3764], ["Be", 0.839, 0.3865, 0.5289], ["Si", 0.856, 0.8045, 0.4366], ["Be", 0.9134, 0.6818, 0.5247], ["Be", 0.5849, 0.8937, 0.7287], ["O", 0.0628, 0.1731, 0.7951], ["O", 0.5302, 0.1214, 0.5001], ["O", 0.4085, 0.5712, 0.5099], ["Be", 0.0541, 0.6343, 0.6525], ["Be", 0.7098, 0.6632, 0.5454], ["O", 0.4456, 0.6817, 0.3837], ["Be", 0.6107, 0.6954, 0.7304], ["Si", 0.1383, 0.8969, 0.6996], ["O", 0.3166, 0.512, 0.6589], ["O", 0.0421, 0.1822, 0.3835], ["Be", 0.8372, 0.1592, 0.6994], ["Be", 0.1286, 0.6816, 0.7566], ["O", 0.681, 0.3209, 0.3532], ["O", 0.9044, 0.0701, 0.6863], ["Be", 0.4373, 0.6662, 0.6525], ["O", 0.2236, 0.7435, 0.2681], ["O", 0.3392, 0.9526, 0.3336], ["O", 0.9713, 0.96, 0.3171], ["O", 0.567, 0.1978, 0.685], ["O", 0.0778, 0.4306, 0.3452], ["O", 0.928, 0.5482, 0.5061], ["Be", 0.7935, 0.5044, 0.6088], ["Be", 0.7205, 0.1989, 0.3401], ["Be", 0.4343, 0.2576, 0.4535], ["Be", 0.9311, 0.366, 0.6213], ["O", 0.5876, 0.0507, 0.3188], ["O", 0.2197, 0.4613, 0.4345], ["O", 0.4436, 0.7327, 0.5972], ["O", 0.8372, 0.1321, 0.8339], ["O", 0.5732, 0.5122, 0.5495], ["O", 0.6476, 0.043, 0.707], ["O", 0.0967, 0.0876, 0.473], ["Be", 0.3829, 0.5013, 0.3051], ["Be", 0.7581, 0.9881, 0.3892], ["O", 0.0377, 0.3049, 0.2522], ["O", 0.0979, 0.5698, 0.7133], ["O", 0.2192, 0.7017, 0.3762], ["Be", 0.8071, 0.8241, 0.3336], ["O", 0.202, 0.8366, 0.7414], ["Be", 0.1973, 0.3603, 0.6469], ["O", 0.0443, 0.7646, 0.3298], ["O", 0.2563, 0.0274, 0.6643], ["O", 0.4459, 0.1507, 0.4048], ["O", 0.8055, 0.7106, 0.4904], ["Si", 0.2298, 0.9288, 0.5328], ["O", 0.8316, 0.4345, 0.8373], ["Be", 0.2028, 0.7856, 0.329], ["O", 0.8015, 0.285, 0.2842], ["Be", 0.8224, 0.2102, 0.4425], ["O", 0.1986, 0.6737, 0.6265], ["Be", 0.6442, 0.1232, 0.6508], ["O", 0.7709, 0.7995, 0.7308], ["O", 0.9051, 0.9025, 0.6261], ["O", 0.1963, 0.6041, 0.5178], ["Be", 0.6943, 0.0787, 0.811], ["Be", 0.5419, 0.7334, 0.3323], ["Be", 0.5136, 0.0361, 0.5509], ["O", 0.5952, 0.9152, 0.7916], ["O", 0.017, 0.8349, 0.4314], ["Be", 0.9295, 0.0681, 0.8291], ["O", 0.1898, 0.0591, 0.3802], ["Be", 0.0831, 0.5557, 0.3752], ["O", 0.2905, 0.5046, 0.8917], ["O", 0.6905, 0.4666, 0.2654], ["Be", 0.6787, 0.3246, 0.8141], ["Be", 0.4298, 0.0277, 0.4533], ["O", 0.1529, 0.3328, 0.5268], ["Be", 0.981, 0.2592, 0.7943], ["O", 0.0471, 0.634, 0.8114], ["O", 0.7911, 0.3231, 0.4664], ["O", 0.9543, 0.5628, 0.4001], ["Si", 0.5221, 0.3117, 0.6684], ["O", 0.9224, 0.5033, 0.6288], ["Be", 0.3337, 0.6954, 0.2686], ["Si", 0.237, 0.4907, 0.4981], ["O", 0.8035, 0.7185, 0.3805], ["Be", 0.224, 0.8649, 0.2375], ["O", 0.2877, 0.538, 0.2702], ["O", 0.7861, 0.049, 0.2581], ["O", 0.8171, 0.7415, 0.2783], ["Be", 0.9247, 0.7755, 0.6214], ["O", 0.6969, 0.878, 0.3407], ["Be", 0.9667, 0.7097, 0.385], ["Be", 0.1961, 0.2264, 0.4986], ["O", 0.5472, 0.5707, 0.769], ["O", 0.9212, 0.1847, 0.4748], ["Be", 0.6504, 0.5517, 0.804], ["O", 0.2087, 0.0462, 0.5645], ["O", 0.5252, 0.7517, 0.7008], ["O", 0.0941, 0.8834, 0.2369], ["Be", 0.9836, 0.1095, 0.442], ["Be", 0.8382, 0.8013, 0.7855], ["Be", 0.4445, 0.9531, 0.2854], ["O", 0.9272, 0.9313, 0.8174], ["O", 0.5902, 0.366, 0.4516], ["Be", 0.5923, 0.2976, 0.3992], ["Be", 0.1342, 0.4368, 0.2891], ["Be", 0.6387, 0.2869, 0.4943], ["Be", 0.6759, 0.5994, 0.2834], ["Be", 0.0147, 0.4056, 0.7102], ["O", 0.8374, 0.9424, 0.4304], ["O", 0.0393, 0.5267, 0.9082], ["O", 0.8342, 0.6564, 0.5817], ["O", 0.0692, 0.3852, 0.6529], ["Be", 0.9738, 0.0845, 0.6311], ["O", 0.6495, 0.4489, 0.6407], ["Be", 0.5159, 0.6996, 0.5536], ["O", 0.307, 0.407, 0.3533], ["O", 0.3533, 0.9056, 0.5597], ["O", 0.1583, 0.2012, 0.6312], ["O", 0.803, 0.659, 0.8105], ["O", 0.3843, 0.9841, 0.233], ["Be", 0.3211, 0.7593, 0.5899], ["Be", 0.4826, 0.0011, 0.3677], ["Si", 0.0022, 0.4858, 0.8463], ["Be", 0.8811, 0.4806, 0.4486], ["Be", 0.8059, 0.9177, 0.5811], ["O", 0.6951, 0.3646, 0.5534], ["O", 0.0855, 0.7784, 0.5363], ["O", 0.2683, 0.9778, 0.4719], ["H", 0.4301, 0.06, 0.208], ["H", 0.8445, 0.0066, 0.2564], ["H", 0.7179, 0.4765, 0.2285], ["H", 0.0806, 0.2903, 0.2215], ["H", 0.2256, 0.4514, 0.8627], ["H", 0.1255, 0.5272, 0.9178], ["H", 0.5656, 0.837, 0.8152], ["H", 0.3091, 0.4388, 0.91]]}, "structure_after_r2scan": {"lattice_angstrom": [[10.97, 0.0, 0.0], [-5.485, 9.5, 0.0], [0.0, 0.0, 25.201]], "sites_fractional": [["W", 0.1842, 0.6609, 0.0663], ["S", 0.8522, 0.3286, 0.0042], ["S", 0.8511, 0.3275, 0.1291], ["W", 0.3521, 0.9946, 0.0656], ["S", 0.0177, 0.6629, 0.0047], ["S", 0.0185, 0.6618, 0.1291], ["W", 0.1858, 0.1621, 0.0661], ["S", 0.8519, 0.8283, 0.0043], ["S", 0.8519, 0.8288, 0.1292], ["W", 0.3525, 0.4951, 0.067], ["S", 0.0181, 0.1618, 0.0042], ["S", 0.0188, 0.1609, 0.1286], ["W", 0.5183, 0.8274, 0.0659], ["S", 0.1857, 0.4941, 0.0056], ["S", 0.1851, 0.4952, 0.1292], ["W", 0.5186, 0.3284, 0.0662], ["S", 0.1846, 0.9947, 0.0038], ["S", 0.1873, 0.9967, 0.1279], ["W", 0.6854, 0.6622, 0.0667], ["S", 0.3523, 0.3291, 0.0042], ["S", 0.3521, 0.3279, 0.1289], ["W", 0.8512, 0.9945, 0.0665], ["S", 0.5185, 0.6606, 0.0041], ["S", 0.5189, 0.6624, 0.1291], ["W", 0.6854, 0.1615, 0.0662], ["S", 0.3509, 0.8267, 0.0035], ["S", 0.3513, 0.8267, 0.1274], ["W", 0.8522, 0.495, 0.0666], ["S", 0.5191, 0.1621, 0.0037], ["S", 0.5187, 0.1616, 0.128], ["W", 0.0186, 0.829, 0.0669], ["S", 0.6859, 0.4956, 0.0043], ["S", 0.6852, 0.4949, 0.1287], ["W", 0.018, 0.3281, 0.0668], ["S", 0.6852, 0.9947, 0.0038], ["S", 0.6838, 0.9941, 0.1283], ["O", 0.6324, 0.1865, 0.7969], ["Be", 0.0389, 0.0441, 0.7809], ["Be", 0.5959, 0.4049, 0.5751], ["Be", 0.193, 0.5622, 0.6609], ["O", 0.3452, 0.3034, 0.5078], ["Be", 0.9652, 0.2424, 0.5314], ["O", 0.4183, 0.2611, 0.6147], ["O", 0.9105, 0.2928, 0.7432], ["Be", 0.6396, 0.9417, 0.2942], ["Be", 0.4927, 0.4243, 0.7645], ["O", 0.0381, 0.9652, 0.7298], ["O", 0.8962, 0.3211, 0.5612], ["Be", 0.8637, 0.2058, 0.2628], ["Be", 0.36, 0.7401, 0.3955], ["O", 0.5876, 0.4023, 0.8066], ["Be", 0.0803, 0.0792, 0.3564], ["O", 0.6766, 0.7957, 0.5589], ["O", 0.0749, 0.4177, 0.8204], ["Be", 0.6017, 0.1541, 0.7383], ["Si", 0.9884, 0.8329, 0.2856], ["Be", 0.7858, 0.1657, 0.5917], ["Be", 0.8891, 0.6047, 0.823], ["O", 0.6189, 0.0698, 0.5957], ["Be", 0.1479, 0.0121, 0.4394], ["O", 0.033, 0.7829, 0.663], ["Be", 0.7283, 0.3667, 0.3007], ["Be", 0.3454, 0.5082, 0.3924], ["Be", 0.079, 0.644, 0.5159], ["Be", 0.3135, 0.0397, 0.3628], ["O", 0.7503, 0.1241, 0.3902], ["Be", 0.4476, 0.4604, 0.52], ["O", 0.805, 0.2373, 0.6493], ["O", 0.5411, 0.5911, 0.2998], ["O", 0.4771, 0.8037, 0.2815], ["Be", 0.8823, 0.9353, 0.6993], ["O", 0.4367, 0.3503, 0.7131], ["O", 0.4443, 0.8888, 0.4176], ["Si", 0.2528, 0.1411, 0.6232], ["O", 0.8843, 0.0951, 0.5796], ["Be", 0.1352, 0.3341, 0.3736], ["Be", 0.8226, 0.3859, 0.5283], ["Si", 0.8618, 0.8137, 0.437], ["Be", 0.9153, 0.6918, 0.5264], ["Be", 0.583, 0.9052, 0.732], ["O", 0.0627, 0.1847, 0.798], ["O", 0.5493, 0.0941, 0.4951], ["O", 0.4015, 0.5735, 0.5181], ["Be", 0.0575, 0.6493, 0.6564], ["Be", 0.7122, 0.6773, 0.5456], ["O", 0.442, 0.6629, 0.3808], ["Be", 0.6091, 0.7081, 0.7352], ["Si", 0.1378, 0.9105, 0.7045], ["O", 0.3155, 0.5232, 0.6595], ["O", 0.037, 0.1752, 0.3831], ["Be", 0.8353, 0.1721, 0.7012], ["Be", 0.1287, 0.6935, 0.7602], ["O", 0.6651, 0.3136, 0.3543], ["O", 0.9015, 0.0818, 0.6893], ["Be", 0.4366, 0.6783, 0.6553], ["O", 0.212, 0.7248, 0.2627], ["O", 0.3226, 0.929, 0.3282], ["O", 0.9757, 0.9567, 0.3188], ["O", 0.5652, 0.2098, 0.6875], ["O", 0.0692, 0.4188, 0.3451], ["O", 0.9178, 0.5521, 0.5078], ["Be", 0.8042, 0.5404, 0.6208], ["Be", 0.7039, 0.1876, 0.3403], ["Be", 0.3935, 0.2231, 0.4735], ["Be", 0.9258, 0.3774, 0.6229], ["O", 0.5777, 0.0369, 0.3167], ["O", 0.2297, 0.4531, 0.4363], ["O", 0.4443, 0.7492, 0.6005], ["O", 0.8381, 0.1469, 0.8365], ["O", 0.5852, 0.5228, 0.5478], ["O", 0.6439, 0.0537, 0.7099], ["O", 0.096, 0.0994, 0.474], ["Be", 0.3768, 0.489, 0.3029], ["Be", 0.7492, 0.9827, 0.3888], ["O", 0.0258, 0.2955, 0.2516], ["O", 0.0991, 0.5841, 0.7158], ["O", 0.2134, 0.6846, 0.3712], ["Be", 0.807, 0.8231, 0.334], ["O", 0.2022, 0.8487, 0.7454], ["Be", 0.194, 0.3707, 0.6483], ["O", 0.0386, 0.7546, 0.3281], ["O", 0.2555, 0.043, 0.6703], ["O", 0.4539, 0.1034, 0.3948], ["O", 0.8139, 0.7268, 0.4925], ["Si", 0.2312, 0.9438, 0.5343], ["O", 0.8328, 0.445, 0.8408], ["Be", 0.1939, 0.767, 0.3244], ["O", 0.7917, 0.2762, 0.2863], ["Be", 0.8119, 0.2094, 0.4416], ["O", 0.1969, 0.6845, 0.6275], ["Be", 0.64, 0.1319, 0.6533], ["O", 0.7696, 0.8119, 0.7356], ["O", 0.9028, 0.9155, 0.6292], ["O", 0.1895, 0.6089, 0.51], ["Be", 0.6934, 0.0905, 0.8144], ["Be", 0.5374, 0.7211, 0.3298], ["Be", 0.519, 0.0311, 0.5505], ["O", 0.5957, 0.927, 0.7949], ["O", 0.0255, 0.8501, 0.4305], ["Be", 0.9304, 0.0825, 0.8332], ["O", 0.2053, 0.0729, 0.3809], ["Be", 0.0745, 0.545, 0.374], ["O", 0.2895, 0.4777, 0.8873], ["O", 0.6978, 0.4672, 0.2657], ["Be", 0.6794, 0.3357, 0.8172], ["Be", 0.4476, 0.0148, 0.4484], ["O", 0.1405, 0.3409, 0.5295], ["Be", 0.9786, 0.269, 0.795], ["O", 0.0463, 0.6462, 0.8147], ["O", 0.7845, 0.3276, 0.4636], ["O", 0.9549, 0.5653, 0.4014], ["Si", 0.5204, 0.3222, 0.6686], ["O", 0.9215, 0.5168, 0.6348], ["Be", 0.3254, 0.6807, 0.2658], ["Si", 0.2344, 0.4946, 0.4984], ["O", 0.8079, 0.7208, 0.3823], ["Be", 0.2178, 0.8535, 0.2363], ["O", 0.2793, 0.5236, 0.2687], ["O", 0.7756, 0.0401, 0.2561], ["O", 0.8142, 0.7413, 0.2786], ["Be", 0.9335, 0.7978, 0.6232], ["O", 0.692, 0.8708, 0.3402], ["Be", 0.9655, 0.71, 0.3842], ["Be", 0.1848, 0.2343, 0.5046], ["O", 0.5477, 0.5841, 0.7737], ["O", 0.9152, 0.1907, 0.4746], ["Be", 0.6498, 0.5624, 0.8083], ["O", 0.194, 0.0416, 0.5713], ["O", 0.5237, 0.7623, 0.7041], ["O", 0.0916, 0.8788, 0.2361], ["Be", 0.9781, 0.1145, 0.4419], ["Be", 0.8359, 0.8127, 0.7907], ["Be", 0.4364, 0.9377, 0.2832], ["O", 0.925, 0.9431, 0.8227], ["O", 0.5395, 0.311, 0.4519], ["Be", 0.5598, 0.264, 0.3974], ["Be", 0.1255, 0.4262, 0.2884], ["Be", 0.6255, 0.2632, 0.4904], ["Be", 0.6751, 0.595, 0.2822], ["Be", 0.0133, 0.4195, 0.7125], ["O", 0.835, 0.9458, 0.4306], ["O", 0.0484, 0.5292, 0.9087], ["O", 0.8419, 0.6748, 0.5848], ["O", 0.0666, 0.3975, 0.6544], ["Be", 0.969, 0.0951, 0.6337], ["O", 0.6497, 0.4541, 0.6382], ["Be", 0.5123, 0.7113, 0.5565], ["O", 0.2974, 0.3919, 0.3505], ["O", 0.3519, 0.9161, 0.5606], ["O", 0.1538, 0.2111, 0.6335], ["O", 0.8024, 0.6708, 0.8156], ["O", 0.3797, 0.9697, 0.2287], ["Be", 0.3231, 0.7775, 0.5941], ["Be", 0.4711, 0.9833, 0.3665], ["Si", 0.0042, 0.4953, 0.8469], ["Be", 0.8765, 0.484, 0.4491], ["Be", 0.8013, 0.9279, 0.5837], ["O", 0.6693, 0.339, 0.5472], ["O", 0.0906, 0.7901, 0.5299], ["O", 0.2906, 0.0295, 0.4773], ["H", 0.4079, 0.0657, 0.2204], ["H", 0.8319, 0.9967, 0.2493], ["H", 0.7402, 0.4821, 0.231], ["H", 0.0683, 0.278, 0.2214], ["H", 0.2213, 0.4383, 0.8581], ["H", 0.1299, 0.5186, 0.9158], ["H", 0.563, 0.8496, 0.8192], ["H", 0.3003, 0.4009, 0.8999]]}, "definitions": "The barrier for holes is the channel's valence edge less the insulator's, and that for electrons is the insulator's conduction edge less the channel's. By our own rule, the glass's valence edge passes over one filled level for every 20 anions, which in oxides usually puts it 0.2 to 0.7 eV under the highest, and with nitrogen can put it further. Its conduction edge passes over up to as many empty levels that are spread over fewer than ten atoms.", "run_times": ["r²SCAN and HSE06 on the channel in our DFT code, 2 runs (3 to 12 atoms): 22 to 28 s each on 16 vCPUs (AMD EPYC, Intel Xeon).", "melt, quench and vibrations of the glass with PET-MAD, 6 runs (145 atoms): 2,583 to 5,007 s each on 4 vCPUs (AMD EPYC).", "r²SCAN relaxation of the glass in our DFT code, 6 runs (145 atoms): 66 to 202 s each on 16 vCPUs (AMD EPYC).", "levels of the glass in our DFT code, once with HSE06 and twice with dielectric-dependent PBE0, 6 runs (145 atoms): 202 to 421 s each on 16 vCPUs (AMD EPYC, Intel Xeon).", "melt and quench of the film with PET-MAD, 16 runs (172 atoms): 2,074 to 4,682 s each on 4 vCPUs (AMD EPYC).", "relaxation of the sheet on the film with PET-MAD and D3, 16 runs (208 atoms): 339 to 946 s each on 4 vCPUs (AMD EPYC).", "r²SCAN+rVV10 relaxation of the stack in our DFT code, 16 runs (208 atoms): 47 to 109 s each on 16 vCPUs (AMD EPYC, Intel Xeon)."]}